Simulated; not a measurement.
{"formula": "PbB4O7", "space_group": "Pmn2_1", "property": "point defect", "of": {"defect": "Cl on O's site", "site": ["O", "2a", 0, 0.7641, 0.3852]}, "method": {"name": "HSE06 supercell at one k-point, with the atoms held where r²SCAN left them after a search in PBEsol, and corrected for its size", "program": "VASP 6.6.1, with our DFT code for the band gap and the permittivities, and pydefect 0.10.1 for the correction"}, "notes": ["Only the nearest neighbours are listed, so longer bonds may be left out.", "In such a compound of Pb, HSE06's gap may be too wide as well as too narrow, and the levels' depths err with it.", "The remaining notes are on the crystal's structure and ground state.", "The gap in r²SCAN is typically 20 to 30% too narrow, by our tests.", "With spin–orbit coupling a gap in r²SCAN is usually too narrow, so it needn't be nearer the real one than the gap without."], "caution": "Some of these results are doubtful; see the notes after them.", "structure": {"cell": {"a": 10.858, "b": 4.46, "c": 4.249}, "sites": [["Pb", "2a", 0, 0.1962, 0], ["B", "4b", 0.1221, 0.6741, 0.4926], ["B", "4b", 0.2485, 0.8233, 0.9653], ["O", "2a", 0, 0.7641, 0.3852], ["O", "4b", 0.1367, 0.7304, 0.8245], ["O", "4b", 0.1446, 0.3609, 0.419], ["O", "4b", 0.2194, 0.872, 0.3197]], "relaxed_in": "r²SCAN", "starting_structure": "a measured one from the Crystallography Open Database"}, "values": {"host_band_gap_eV": 5.63, "stable_charges": null, "transition_levels": [{"charges": "+1/-1", "above_valence_band_eV": null, "below_conduction_band_eV": null}]}, "ground_state": {"method": "r²SCAN", "program": "our DFT code", "energy_above_hull_meV_per_atom": 0, "magnetic_order": "none"}, "notes_on_the_results": {"notes": ["Charges from +1 to −1 were calculated, in a supercell of 120 atoms whose images lie 9.6 Å apart. There, at one mean-value k-point, away from Γ, VASP relaxed 13 defect structures with PBEsol, and then, with r²SCAN, the best at each charge that the defect held. A relaxation stops, often at its first step in the second functional, once it is predicted to gain under 4 meV more in the first or 8 meV in the second, and that gain is counted. One that runs out of steps may have up to 50 meV left. The size correction (after Kumagai and Oba) uses a static permittivity of 12 to 22 by axis. Of three sites it is on the one that is lowest at a charge of +1, by 0.47 and 1.22 eV in PBEsol. Its other charges were started only there, and on another site its levels may differ. Of the four sites that O has, only three were calculated.", "VASP then ran HSE06 on three of the defect's structures and on the perfect cell, with the atoms held. Those are the states that were stable in r²SCAN or might become so, and the hybrid hasn't tested any other charge. The valence-band top is the perfect cell's highest level, moved by r²SCAN's step from its k-point to the true top, and the gap of 5.6 eV is HSE06's by our DFT code. These values leave out spin–orbit coupling, which narrows the ground state's gap by 0.58 eV.", "As the Fermi level rises through the gap, the defect's charge seems to go from +1 to −1. (+1/−1) isn't settled: at a charge of 0, the study in r²SCAN, with self-interaction taken out, traps its electron, and the hybrid binds it less than that study does, and by under 0.6 eV if at all, on a structure from that study. Whatever that state's energy, the charges +1 and −1 cross 5.44 eV above the valence-band top and 0.19 eV below the conduction-band bottom, so the donor level is at least that deep. The charge of −1 may not be stable at all, since the state at a charge of 0 may lie lower.", "Counting from the valence-band top, the study from r²SCAN's energies, in the same gap, has (+1/0) at 5.17 eV. That study's energy at a charge of 0 isn't plain r²SCAN's, whose self-interaction tends to spread a carrier. The trapped electron's energy is taken from its orbital, as calculated in the same structure without that carrier.", "At a charge of +1, it has 2 B at 1.94 Å and 1 Pb at 2.70 Å, where O had 2 B at 1.46 Å and 1 Pb at 2.53 Å, and lies 0.3 Å off the site. At a charge of −1, it has 2 B at 1.81 to 2.70 Å and 1 Pb at 2.71 Å, where O had 2 B at 1.46 Å and 1 Pb at 2.53 Å, and one B atom has moved 1.2 Å away from the defect's site.", "With self-interaction taken out, the study in r²SCAN traps an electron 0.46 eV from the conduction-band bottom, at a charge of 0. Methods can differ by half an eV or more on such a carrier, even on one structure.", "These further numbers aren't settled. A state at a charge of 0 isn't counted, since a carrier is bound less than in r²SCAN with its self-interaction taken out. If it is counted, then by HSE06's own states, at +1, 0 and −1, the metastable (+1/0) lies 0.01 eV below the conduction-band bottom.", "No starting structure put a second electron into the first one's distortion, so a state with two may lie lower than any here, which would deepen its level or add one."], "on_the_method": {"known_error": "Twenty donors' levels were 0.13 eV from measured ones on average, but the eight deeper than 0.1 eV were 0.3 off and the worst 1.2."}}, "run_times": {"this_property": ["Our DFT code, r²SCAN single point (24 atoms, 60 k-points): 11 s on 4 vCPUs (AMD EPYC).", "Our DFT code, HSE06 single point with band energies (24 atoms, 36 k-points, bands at 3 k-points): 42 s on 16 vCPUs (AMD EPYC).", "Our DFT code, r²SCAN single point with band energies (24 atoms, 147 k-points, bands at 4 k-points): 23 s on 4 vCPUs (Intel Xeon).", "Our DFT code, r²SCAN DFPT Γ-point phonons, permittivity and Born charges with their ground state (24 atoms, 60 k-points, further k-points of its own for the field's response): 50 s on 16 vCPUs (AMD EPYC).", "pydefect, finite-size charge corrections, 21 runs: 1 to 3 s each on 4 vCPUs (AMD EPYC), summing to 39 s.", "Its runs, timed or not, include those on the perfect crystal, and the semilocal search for the defect's structures."]}}